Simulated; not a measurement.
{"formula": "V2IrN", "space_group": "R-3m", "property": "plasma frequency and Fermi velocity", "method": {"name": "r²SCAN", "program": "The DFT code and BoltzTraP2 26.3.1", "known_error": "In our tests on 28 metals, its plasma frequencies missed the measured ones by 13% in the median and were mostly too high, most of all in the magnets Fe and FeSn, at 1.7 and 2.6 times the measured."}, "notes": ["BoltzTraP2 interpolated the bands from 515 irreducible k-points. The sums over the Fermi surface are at 300 K, without spin–orbit coupling. The plasma frequency is Drude's, unscreened. All electrons are taken to have one mean free path λ, which isn't calculated. Correlations that make electrons heavier are left out."], "structure": {"cell": {"a": 2.833, "c": 19.427}, "sites": [["V", "6c", 0, 0, 0.2229], ["Ir", "3a", 0, 0, 0], ["N", "3b", 0, 0, 0.5]], "relaxed_in": "r²SCAN", "starting_structure": "a calculated one from the Alexandria database"}, "values": {"plasma_frequency_eV": 5.67, "rms_fermi_velocity_1e5_m_per_s": 5.26, "resistivity_times_mean_free_path_1e-16_ohm_m2": 8.41, "lowest_plasma_frequency_eV": 3.85, "highest_plasma_frequency_eV": 6.39, "resistivity_times_mean_free_path_along_best_axis_1e-16_ohm_m2": 6.73, "resistivity_times_mean_free_path_along_worst_axis_1e-16_ohm_m2": 16.7}, "ground_state": {"method": "r²SCAN", "program": "dft", "energy_above_hull_meV_per_atom": 64, "magnetic_order": "none"}, "notes_on_the_results": {"notes": ["The plasma frequency is 6.39 eV in the ab plane and 3.85 along c, with a root mean square of 5.67. On their own k-mesh, these sums have 0.50 states per eV and atom at the Fermi level.", "The resistivity times λ is 6.73 × 10⁻¹⁶ Ω m² in the ab plane and 16.7 along c, with a harmonic mean of 8.41."]}, "run_times": {"this_property": ["r²SCAN single point with band energies, 3 runs (4 atoms, 968 k-points): from 10 s (bands at 198 k-points) to 17 s (bands at 515 k-points) on 4 vCPUs (Intel Xeon), summing to 40 s.", "BoltzTraP2, band interpolation and Boltzmann transport, 2 runs (4 atoms, 6 bands): 6 s (198 irreducible k-points) and 8 s (515 irreducible k-points) on 4 vCPUs (Intel Xeon).", "Together these used 3.6 vCPU-minutes."]}}